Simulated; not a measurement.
{"formula": "Ce3Cu4Sn4", "space_group": "Immm", "property": "Mössbauer parameters", "of": {"nucleus": "119Sn"}, "method": {"name": "r²SCAN", "program": "dft", "known_error": "In our tests its isomer shifts missed 27 measured ones by 0.12 mm/s on average, and its splittings were typically a quarter off, and too large for tin(II)."}, "notes": ["The parameters are for atoms at rest. Velocities are for the γ ray of 23.87 keV. The splitting has the sign of eQVzz, for the excited level's tabulated quadrupole moment Q of −132 mb (Stone, IAEA, INDC(NDS)-0833, 2021). A site's number counts its element's sites in the structure's order.", "The hyperfine field rests on the calculated magnetic order, leaves out its orbital and dipolar parts, and isn't given as a value. At Sb in Pd₂MnSb it was 15% too large (Phys. Rev. C 13, OSTI 7362589).", "The isomer shift is against CaSnO₃ or SnO₂, from the density at the nucleus by a straight line that is fitted to the measured shifts of 27 sites. How well it ranks similar crystals hasn't been tested.", "Spin–orbit coupling is left out, which can move the gradients at and beside Ce and Sn. In our tests it moved some heavy elements' by next to nothing, and Bi's in Bi₂Se₃ by over half.", "The gradients are those of the magnetic state, whose order, uneven filling of the orbitals or slight distortion can give a site a gradient or an asymmetry that the structure's symmetry forbids.", "The remaining notes are on the crystal's structure and ground state.", "r²SCAN leaves the 4f electron of trivalent Ce at the Fermi level, which can make an insulator a metal. A partly filled 4f shell has several states in r²SCAN, and a calculation can end in one that is up to 0.1 eV per atom above the lowest.", "r²SCAN can give a metal moments that are too large, or that the real one lacks, and can choose the wrong order."], "caution": "The crystal's structure or ground state is in some doubt; see the notes after the results.", "values": {"sites": {"Sn1": {"isomer_shift_mm_per_s": 1.84, "quadrupole_splitting_mm_per_s": -1.01, "Vzz_1e21_V_per_m2": 11.1, "asymmetry": 0.78, "Vzz_axis": "along b (towards a neighbouring Sn)", "contact_hyperfine_field_T": null}, "Sn2": {"isomer_shift_mm_per_s": 1.69, "quadrupole_splitting_mm_per_s": -0.97, "Vzz_1e21_V_per_m2": 10.6, "asymmetry": 0.8, "Vzz_axis": "along b", "contact_hyperfine_field_T": null}}, "mean_isomer_shift_mm_per_s": 1.77}, "structure": {"cell": {"a": 4.618, "b": 6.99, "c": 15.083}, "sites": [["Ce", "2a", 0, 0, 0], ["Ce", "4j", 0.5, 0, 0.3651], ["Cu", "8l", 0, 0.3191, 0.3333], ["Sn", "4h", 0, 0.1998, 0.5], ["Sn", "4i", 0, 0, 0.2166]], "relaxed_in": "r²SCAN", "starting_structure": "a calculated one from the Materials Project"}, "ground_state": {"method": "r²SCAN", "program": "dft", "energy_above_hull_meV_per_atom": 0, "magnetic_order": "antiferromagnetic", "kind_of_order_is_decided_in_this_method": false}, "notes_on_the_results": {"notes": ["At Sn1 the calculation gives a contact hyperfine field of size 0.2 T.", "At Sn2 the calculation gives a contact hyperfine field of size 1.3 T.", "By Löwdin's projections, Sn1's valence shell holds 1.35 s and 3.10 p electrons, of which the p orbital along the axis of Vzz holds 0.89 electrons, and the two across it 1.10 each on average; Sn2's valence shell holds 1.42 s and 3.33 p electrons, of which the p orbital along the axis of Vzz holds 1.06 electrons, and the two across it 1.14 each on average. These counts move charge from anions to cations, so they compare only between sites with like neighbours, and to about 0.03 electron. In our tests such counts followed large changes of a gradient, but not always those of about 10%. In a few test crystals an s electron was worth about +3.6 mm/s of shift, and a p electron −0.4.", "The remaining notes are on the crystal's structure and ground state.", "The magnetic order is undecided, since the lowest states are too close to rank with confidence.", "In its magnetic order, a distortion shifts atoms by up to 0.01 Å, which is averaged out in the structure that is given."]}, "run_times": {"this_property": ["r²SCAN single point with electric field gradients, with its SCF unconverged (22 atoms, 448 k-points, spin-polarised): 14 min on 32 vCPUs (AMD EPYC).", "r²SCAN single point with electric field gradients, with its SCF unconverged, 2 runs (22 atoms, 6×6×6 k-mesh, spin-polarised): 13 to 24 min each on 16 vCPUs (AMD EPYC).", "r²SCAN single point with electric field gradients, 2 runs (22 atoms, spin-polarised): 85 min (6×6×6 k-mesh) and 88 min (448 k-points) on 32 vCPUs.", "r²SCAN single point, with its SCF unconverged (22 atoms, 6×6×6 k-mesh, spin-polarised): 14 min on 16 vCPUs (AMD EPYC).", "r²SCAN single point (22 atoms, 6×6×6 k-mesh, spin-polarised): 73 min on 32 vCPUs (AMD EPYC).", "Together these used 152 vCPU-hours."]}}